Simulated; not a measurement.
{"formula": "GeO2", "space_group": "P4_12_12", "property": "point defect", "of": {"defect": "interstitial O"}, "method": {"name": "DD-RSH-CAM supercell at one k-point, with the atoms held where r²SCAN left them after a search in PBEsol, and corrected for its size", "program": "VASP 6.6.1, with our DFT code for the band gap and the permittivities, and pydefect 0.10.1 for the correction"}, "notes": ["Charges from +2 to −2 were calculated, in a supercell of 48 atoms whose images lie 10.0 Å apart. There, at one mean-value k-point, away from Γ, VASP relaxed 21 defect structures with PBEsol, and then, with r²SCAN, the best at each charge that the defect held. A relaxation stops, often at its first step in the second functional, once it is predicted to gain under 4 meV more in the first or 8 meV in the second, and that gain is counted. One that runs out of steps may have up to 50 meV left. The size correction (after Kumagai and Oba) uses a static permittivity of 4.7 to 5.7 by axis.", "Each charge's spin was chosen at a k-point that splits degenerate levels, and in PBEsol unless another came close there, so a higher one may be the true one. Only the nearest neighbours are listed, so longer bonds may be left out.", "The remaining notes are on the crystal's structure and ground state.", "The gap in r²SCAN is typically 20 to 30% too narrow, by our tests."], "caution": "Some of these results are doubtful; see the notes after them.", "structure": {"cell": {"a": 4.98, "c": 7.11}, "sites": [["Ge", "4a", 0.1742, 0.1742, 0], ["O", "8b", 0.1671, 0.7742, 0.4573]], "relaxed_in": "r²SCAN", "starting_structure": "a calculated one from the Materials Project"}, "values": {"host_band_gap_eV": 8.18, "stable_charges": [2, 1, 0, -1, -2], "transition_levels": [{"charges": "+2/+1", "above_valence_band_eV": 2.41, "below_conduction_band_eV": 5.78}, {"charges": "+1/0", "above_valence_band_eV": 3.52, "below_conduction_band_eV": 4.67}, {"charges": "0/-1", "above_valence_band_eV": 5.54, "below_conduction_band_eV": 2.65}, {"charges": "-1/-2", "above_valence_band_eV": 5.73, "below_conduction_band_eV": 2.46}]}, "ground_state": {"method": "r²SCAN", "program": "our DFT code", "energy_above_hull_meV_per_atom": 72, "magnetic_order": "none"}, "notes_on_the_results": {"notes": ["VASP then ran DD-RSH-CAM on five of the defect's structures and on the perfect cell, with the atoms held. Those are the states that were stable in r²SCAN or might become so, and the hybrid hasn't tested any other charge. The valence-band top is the perfect cell's highest level, moved by r²SCAN's step from its k-point to the true top, and the gap of 8.2 eV is DD-RSH-CAM's by our DFT code. DD-RSH-CAM's share of exact exchange falls from 100% at short range to 36% at long range, which is the inverse of the crystal's electronic permittivity, and is half way between at 0.4 Å.", "As the Fermi level rises through the gap, the defect's charge goes from +2 to +1, then 0, then −1, then −2. (+2/+1) lies 2.41 eV above the valence-band top and 5.78 eV below the conduction-band bottom. (+1/0) lies 3.52 eV above the valence-band top and 4.67 eV below the conduction-band bottom. (0/−1) lies 5.54 eV above the valence-band top and 2.65 eV below the conduction-band bottom. (−1/−2) lies 5.73 eV above the valence-band top and 2.46 eV below the conduction-band bottom.", "Counting from the valence-band top, the study from r²SCAN's energies, in HSE06's gap of 5.4 eV, has (+2/+1) at 0.80 eV; (+1/0) at 1.61 eV; (0/−1) at 3.58 eV; (−1/−2) at 3.66 eV. That puts (+2/+1) 4.65 eV, (+1/0) 3.84 eV, (0/−1) 1.87 eV and (−1/−2) 1.79 eV below HSE06's conduction-band bottom.", "At a charge of −2, it has 3 Ge at 1.85 to 1.98 Å, and 3 O atoms have moved 0.7 to 0.8 Å away from it. At a charge of −1, with one unpaired electron and 88% of the atoms' spin on two O, it has 3 Ge at 1.87 to 2.26 Å and 1 O at 2.16 Å, and 2 O atoms have moved 0.6 to 0.7 Å away from it. At a charge of 0, it has 1 O at 1.50 Å and 1 Ge at 1.79 Å. At a charge of +1, with one unpaired electron and 78% of the atoms' spin on one O, it has 1 O at 1.35 Å, and one Ge atom has moved 1.2 Å away from it. At a charge of +2, with two unpaired electrons and 96% of the atoms' spin on two O, it has 1 O at 1.24 Å, and one Ge atom has moved 1.2 Å away from it.", "At a charge of +2, DD-RSH-CAM leaves a force of 4.9 eV/Å, net of any in the perfect cell, on an atom, so that state might gain up to some tenths of an eV by relaxing.", "At a charge of +2 at least one starting structure didn't settle, or rearranged the whole cell, and is left out.", "The charge −1 is stable by only 0.10 eV, which is within this method's error, so it may not be stable at all. In the study in r²SCAN, the last hole at a charge of +2 is bound hardly more deeply, if at all, than one that traps itself in the perfect crystal, which gains 0.70 eV with its self-interaction avoided. So it may belong or pass to the host, and that charge may not be stable. In our tests on nine oxides of Zn, Cd or main-group metals, DD-RSH-CAM's gap was always wider than the measured one, by 0.7 eV on average. So this gap may be too wide, and levels may lie nearer one edge or both than is given.", "The remaining notes are on the crystal's structure and ground state.", "The crystal lies 72 meV per atom above another structure of this formula, one from the Materials Project in space group P4_2/mnm."], "on_the_method": {"known_error": "This sort of defect wasn't checked systematically, but donors' levels deeper than 0.1 eV were 0.4 eV from measured ones on average, and anion vacancies' 0.2 eV."}}, "run_times": {"this_property": ["Our DFT code, r²SCAN DFPT permittivity and Born charges with their ground state (12 atoms, 64 k-points, further k-points of its own for the field's response): 9 s on 16 vCPUs (AMD EPYC).", "Our DFT code, RPA@r²SCAN dielectric matrix at one q-point with its ground state (12 atoms, 4 k-points, 736 empty bands, 150 eV screening cutoff): 12 s on 16 vCPUs (AMD EPYC).", "Our DFT code, DD-RSH-CAM single point (12 atoms, 32 k-points): 21 s on 16 vCPUs (AMD EPYC).", "Our DFT code, r²SCAN single point (12 atoms, 64 k-points): 4 s on 4 vCPUs (AMD EPYC 9R45).", "Our DFT code, HSE06 single point (12 atoms, 32 k-points): 11 s on 16 vCPUs (AMD EPYC).", "Our DFT code, r²SCAN single point with band energies (12 atoms, 108 k-points, bands at 4 k-points): 6 s on 4 vCPUs (Intel Xeon 6975P-C).", "Our DFT code, r²SCAN DFPT Γ-point phonons, permittivity and Born charges with their ground state (12 atoms, 64 k-points, further k-points of its own for the field's response): 24 s on 16 vCPUs (AMD EPYC).", "pydefect, finite-size charge corrections, 23 runs: 2 to 3 s each on 4 vCPUs, summing to 57 s.", "Its runs, timed or not, include those on the perfect crystal, and the semilocal search for the defect's structures."]}}